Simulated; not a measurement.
{"formula": "CuAlCr4S8", "space_group": "F-43m", "property": "infrared spectrum", "method": {"name": "r²SCAN, from the harmonic vibrations at Γ and the Born charges, with those charges from Berry phases, and with the electronic permittivity in HSE06", "program": "dft", "known_error": "In our tests of r²SCAN on 200 measured infrared and Raman lines of 41 crystals, half of the frequencies were within 1.6% and nine in ten within 7%, soft ones worst, but no intensity was compared with a measurement; none of those tests was on a magnet."}, "notes": ["In our tests HSE06's electronic permittivity was 5% below the measured one in MnO, and 7 to 25% below PBEsol+U's in four oxides.", "By symmetry, the optical modes are 3A1 + 3E, seen in Raman spectra alone; 7T2, seen in both Raman and infrared spectra; and 3T1, seen in neither.", "Only a few kinds of bond are examined in naming a mode's motion, so it may also stretch others.", "The magnetic order has less symmetry than the atoms, and the modes are averaged over its domains, so any splitting that it causes is left out.", "The lines are at their harmonic, transverse frequencies. Stability away from Γ wasn't calculated. Intensities are areas, averaged over directions and for a mole of the formula as it's written. A relative one has the largest as 100, and is null where symmetry forbids the line. Only the main shares of the kinetic energy are given.", "The remaining notes are on the crystal's structure and ground state.", "r²SCAN can choose the wrong magnetic order, or give one to a crystal that really has none."], "caution": "The crystal's structure or ground state is in some doubt; see the notes after the results.", "values": {"infrared_active_lines": 7, "strongest_line_cm-1": 428, "its_intensity_km_per_mol": 1975, "total_intensity_km_per_mol": 4189, "highest_polar_longitudinal_frequency_cm-1": 452, "lines": [{"frequency_cm-1": 123, "symmetry": "T2", "relative_intensity": 0, "raman_active": true, "kinetic_energy": "Cu 75%"}, {"frequency_cm-1": 141, "symmetry": "T1", "relative_intensity": null, "raman_active": false, "kinetic_energy": "Cr 60%, S 40%"}, {"frequency_cm-1": 173, "symmetry": "T2", "relative_intensity": 0, "raman_active": true, "kinetic_energy": "S 39%, Cr 30%, Al 26%"}, {"frequency_cm-1": 204, "symmetry": "E", "relative_intensity": null, "raman_active": true, "kinetic_energy": "Cr 78%, S 22%"}, {"frequency_cm-1": 239, "symmetry": "T1", "relative_intensity": null, "raman_active": false, "kinetic_energy": "S 98%"}, {"frequency_cm-1": 249, "symmetry": "T2", "relative_intensity": 3, "raman_active": true, "kinetic_energy": "S 58%, Cr 26%"}, {"frequency_cm-1": 252, "symmetry": "E", "relative_intensity": null, "raman_active": true, "kinetic_energy": "S 99%"}, {"frequency_cm-1": 292, "symmetry": "A1", "relative_intensity": null, "raman_active": true, "kinetic_energy": "Cr 82%, S 18%"}, {"frequency_cm-1": 311, "symmetry": "T1", "relative_intensity": null, "raman_active": false, "kinetic_energy": "S 61%, Cr 39%"}, {"frequency_cm-1": 311, "symmetry": "T2", "relative_intensity": 30, "raman_active": true, "kinetic_energy": "S 79%"}, {"frequency_cm-1": 316, "symmetry": "E", "relative_intensity": null, "raman_active": true, "kinetic_energy": "S 78%, Cr 22%"}, {"frequency_cm-1": 334, "symmetry": "T2", "relative_intensity": 77, "raman_active": true, "kinetic_energy": "S 57%, Cr 42%"}, {"frequency_cm-1": 370, "symmetry": "T2", "relative_intensity": 2, "raman_active": true, "kinetic_energy": "S 58%, Cr 39%"}, {"frequency_cm-1": 383, "symmetry": "A1", "relative_intensity": null, "raman_active": true, "kinetic_energy": "S 85%", "motion": "stretches Cu–S"}, {"frequency_cm-1": 396, "symmetry": "A1", "relative_intensity": null, "raman_active": true, "kinetic_energy": "S 97%"}, {"frequency_cm-1": 428, "symmetry": "T2", "relative_intensity": 100, "raman_active": true, "kinetic_energy": "Al 51%, S 49%", "motion": "stretches Al–S"}]}, "structure": {"cell": {"a": 9.936}, "sites": [["Cu", "4a", 0, 0, 0], ["Al", "4c", 0.25, 0.25, 0.25], ["Cr", "16e", 0.6281, 0.6281, 0.6281], ["S", "16e", 0.3819, 0.3819, 0.3819], ["S", "16e", 0.8667, 0.8667, 0.8667]], "relaxed_in": "r²SCAN", "starting_structure": "a calculated one from the Materials Project"}, "ground_state": {"method": "r²SCAN", "program": "dft", "energy_above_hull_meV_per_atom": 0, "magnetic_order": "antiferromagnetic"}, "notes_on_the_results": {"notes": ["The Born charges, as means over directions and each element's atoms, are 0.50 for Cu, 3.10 for Al, 2.21 for Cr and −1.55 for S. A line's dipole needn't follow from the mean Born charges, since their principal values run from 1.72 to 3.20 for Cr and from −2.32 to −0.76 for S. A flat surface's strongest phonon polariton, at which the permittivity is −1, lies at 449 cm⁻¹.", "The remaining notes are on the crystal's structure and ground state.", "Without a U, the gap in r²SCAN of a compound with moments on an open d shell can be several times too narrow."]}, "run_times": {"this_property": ["r²SCAN finite-difference Γ-point phonons with their ground state (28 atoms, 64 k-points, spin-polarised): 11 min on 16 vCPUs (AMD EPYC).", "r²SCAN single point with Berry-phase polarisation, 17 runs (28 atoms, 144 k-points, spin-polarised): 32 s to 3.0 min each on 16 vCPUs, summing to 24 min.", "HSE06 single point (28 atoms, 3×3×3 k-mesh, spin-polarised): 75 s on 16 vCPUs (AMD EPYC).", "HSE06 DFPT permittivity and Born charges with their ground state (28 atoms, 3×3×3 k-mesh, further k-points of its own for the field's response, spin-polarised): 29 min on 32 vCPUs (Intel Xeon).", "Together these used 25 vCPU-hours."]}}